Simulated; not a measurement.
{"property": "adsorption energy", "adsorbate": "RuCpEt(CO)2", "adsorbate_name": "dicarbonyl(cyclopentadienyl)(ethyl)ruthenium", "adsorbate_formula": "C9H10O2Ru", "surface": "α-cristobalite SiO₂(101) with 4.9 single silanols per nm²", "series": ["Adsorption of compounds of Ru on α-cristobalite SiO₂(101) with 4.9 single silanols per nm², changing the ligands", "Adsorption of RuCpEt(CO)2 on hydroxylated crystalline oxides, changing the oxide", "Adsorption of RuCpEt(CO)2 on the metals, nitrides and oxides that meet in selective deposition, changing the surface"], "definition": "The energy of the slab with one adsorbate, less those of the relaxed clean slab and the free adsorbate, so that a negative one means binding. It has no zero-point, thermal or spin–orbit term.", "method": "Plane-wave PAW DFT, with a dipole correction and Gaussian smearing of 0.01 eV, extrapolated to none. r²SCAN+rVV10 relaxed the slabs at a cutoff of 570 eV with the Γ point. rev-vdW-DF2, RPBE-D3, HSE06-D3 and ωB97M-V are self-consistent single points on those structures, at 510 eV (570 for ωB97M-V). D3 is the dftd3 library's, with zero damping for RPBE and Becke–Johnson damping for HSE06. The free adsorbate is in a box, at Γ, relaxed from a conformer that the learned potential OrbMol chose. The DFT code's cutoffs are the middle of a smooth edge, and its single points have its search for lower electronic states. The slab's runs have no spin, and that with the adsorbate was tested for a magnetic state.", "slab": "The slab was cut from the bulk crystal, with two sheets of tetrahedra. Its lowest layers are held at the bulk's places, and their cut bonds are capped with H. Its top was annealed with the learned potential PET-MAD-S 1.6, and r²SCAN+rVV10 then chose among several forms. Its cell has 64 O, 32 Si and 16 H, and one adsorbate on one side, which is 0.61 per nm².", "search": "The learned potential PET-MAD with D3 and another learned potential proposed poses from 240 starts and 48 further moves. DFT took a few steps in 14 trials, and went on to relax 4. The search was for the whole molecule, and didn't look for its reactions, whose products may lie much lower. A further search with PET-MAD, from 80 more starts, let the molecule's ligands slip on its metal, and DFT's trials include its best whole poses. Starts were put in contact, so a barrier may lie between the gas and a structure here.", "known_errors": "Against 14 measured energies of small molecules on hydroxylated silica, r²SCAN+rVV10 failed our check. It missed them by 0.51 eV on average (95% of their mean), mostly binding too strongly, and changes between like cases by 0.30 eV (326%). The other methods' errors in the energies were 83% in rev-vdW-DF2, 78% in RPBE-D3, 101% in HSE06-D3 and 93% in ωB97M-V. All but one of those cases set a powder against the best site of a small patch of glass, which has deep hollows and strained Si. They leave out additions across a Si–O bond, by a rule made after the first results. On quartz, the one crystal, r²SCAN+rVV10's error was 5%. None of those adsorbates had Ru. In 76 adsorptions of molecules on silicon and, less often, its oxide and nitride, mostly weak ones, the mean differences from our values corrected to CCSD(T) were 8% (0.05 eV) for r²SCAN+rVV10, 10% for rev-vdW-DF2, 12% for ωB97M-V, 15% for RPBE-D3 and 17% for HSE06-D3. In 70 random cases, two searches that were at least as thorough as this one differed by over 0.05 eV in five (by up to 1.2 eV, or about 50%), and in a sixth only one of them found a minimum with the molecule whole. So a lower structure is missed in a few per cent or more. In 25 cases, 1.3 to 2 times the area moved the energy by 0.02 eV on average (1%), and 0.19 at most. In 27 cases on nine crystalline faces, a slab half as thick again moved it by 0.01 eV on average (1%) and 0.08 at most, but on rutile TiO₂(110) the thickness moved it by up to 0.3 eV (12%).", "adsorption_energy_eV": {"r²SCAN+rVV10": -0.78, "rev-vdW-DF2": -0.68, "RPBE-D3": -0.7, "HSE06-D3": -0.84, "ωB97M-V": -0.77}, "agreement": "The 5 functionals agree on the sign. They span 0.16 eV, or 21% of r²SCAN+rVV10's value.", "log10_of_the_desorption_rate_per_s": {"about": "Only an estimate, which takes the binding energy for the barrier. Its prefactor of 1e16 per second is assumed, and could be off by two or three powers of ten. Each 0.1 eV of error in the energy is about another, and r²SCAN+rVV10 mostly binds too strongly, so the true rate is probably higher, and may lie outside the range. A reaction may come first.", "150 °C": {"r²SCAN+rVV10": 7, "range_over_the_functionals": [6, 8]}, "300 °C": {"r²SCAN+rVV10": 9, "range_over_the_functionals": [9, 10]}}, "in_r²SCAN+rVV10": {"geometry": {"about": "A bond here is a distance within 0.4 Å of the sum of two covalent radii, or 0.3 Å with H.", "binding": "No atom of it is within bonding distance of the surface. It accepts 1 hydrogen bond.", "hydrogen_bonds_ang": [{"surface O–H···O": 1.99}], "height_of_its_lowest_C_over_the_outermost_O_ang": 0.96, "its_most_changed_bonds_free_and_adsorbed_ang": {"Ru–C": [[2.288, 2.273], [2.154, 2.168], [2.29, 2.281], [2.298, 2.289]]}, "largest_move_in_the_slab_but_for_H_ang": {"O": 0.36}, "shortest_distance_to_its_periodic_images_ang": 7.92}, "parts_of_the_energy_eV": {"straining_the_slab": 0.2, "straining_the_adsorbate": 0.02, "joining_the_two_in_those_shapes": -1.0}, "rVV10's_term_within_the_whole_eV": -0.38, "bader_charges_e": {"net_on_the_adsorbate's_atoms": 0.06, "at_its_closest_bonds_before_and_after": {"surface H (which had bonds to 1 O)": [0.62, 0.64], "adsorbate O (which had bonds to 1 C)": [-1.2, -1.22]}}, "dipole_of_the_free_adsorbate_debye": 3.34, "shift_of_the_vacuum_level_on_adsorption_eV": -0.49, "other_relaxed_structures": [{"binding": "No atom of it is within bonding distance of the surface, and it has no ordinary hydrogen bond.", "energy_from_the_same_zero_eV": -0.69}], "structure": {"about": "In Å, from the slab's nearest atom, with z along the outward normal.", "cell_ang": [[12.857, 0.0, 0.0], [-2.052, 12.692, 0.0], [0.0, 0.0, 29.0]], "adsorbate": ["Ru 1.99 -3.92 2.20", "C 2.40 -6.12 2.62", "C 2.59 -5.89 1.22", "C 1.35 -5.50 0.66", "C 0.38 -5.48 1.71", "C 1.03 -5.88 2.90", "H 3.15 -6.45 3.32", "H 3.52 -6.01 0.68", "H 1.16 -5.26 -0.38", "H -0.66 -5.23 1.59", "H 0.56 -5.95 3.88", "C 2.46 -3.81 5.26", "C 1.60 -3.17 4.19", "H 2.20 -3.43 6.25", "H 3.52 -3.61 5.11", "H 2.34 -4.90 5.30", "H 1.73 -2.09 4.21", "H 0.54 -3.37 4.37", "C 3.65 -3.11 2.32", "O 4.70 -2.63 2.36", "C 1.18 -2.37 1.61", "O 0.67 -1.39 1.25"], "nearest_atoms_of_the_slab": ["H 0.00 0.00 0.00", "H 3.01 -3.07 0.03", "O -2.26 -5.74 -0.32", "O 1.72 -3.82 -2.50", "O -0.76 -4.01 -1.68", "H 6.10 -2.60 0.10", "O 2.94 -7.19 -1.69", "O 0.36 -7.31 -2.14", "H -2.21 -6.70 -0.32", "O -0.35 0.51 -0.74", "O 3.43 -2.66 -0.75", "O 4.05 -4.83 -2.19", "Si 0.24 -3.18 -2.65", "H 3.35 -0.30 -0.26", "Si 1.67 -8.19 -1.77", "Si 3.25 -3.43 -2.18", "Si 3.96 -6.38 -2.65", "O 0.36 -1.64 -2.17", "O 6.98 -2.38 -0.22", "Si -2.04 -5.01 -1.76", "O 1.33 -8.91 -0.35", "O 3.18 0.65 -0.30", "O 6.97 -5.98 -0.64", "Si -0.47 -0.25 -2.17", "O 5.43 -7.01 -2.50"]}}, "orbital_levels_from_the_vacuum_eV": {"about": "A thin slab's edges differ from a thick crystal's, and may be those of either face. An empty level within 1.2 eV of the vacuum is left out.", "r²SCAN+rVV10": {"clean_slab_over_the_whole_zone": {"highest_filled": -8.31, "lowest_empty": -1.59}, "free_adsorbate": {"highest_filled": -5.7, "lowest_empty": -1.58}, "with_the_adsorbate_on_the_mesh": {"highest_filled": -5.99, "lowest_empty": -1.93, "shares_of_those_on_the_adsorbate": [0.93, 0.98]}}, "HSE06": {"clean_slab_over_the_whole_zone": {"highest_filled": -9.17, "lowest_empty": -1.4}, "free_adsorbate": {"highest_filled": -6.2}, "with_the_adsorbate_on_the_mesh": {"highest_filled": -6.45, "lowest_empty": -1.49, "shares_of_those_on_the_adsorbate": [0.93, 0.97]}}}, "runs_below": "They are those on the slab with its adsorbate, and any that ran out of memory. The references' had like inputs, and are left out with their warnings. The first steps were stopped after six on purpose, which the DFT code can call a failure.", "run_times": ["relaxations with a learned potential, and not DFT (134 atoms): 59 s on one shared H100.", "search for poses with the learned potential PET-MAD-S 1.6.0 and D3, 2 runs (134 atoms): 1,289 to 2,184 s each on 16 vCPUs (AMD EPYC, Intel Xeon).", "r²SCAN+rVV10 first steps from several poses in the DFT code, 4 runs (134 atoms): 222 to 457 s each on 8 vCPUs (AMD EPYC).", "r²SCAN+rVV10 relaxation, 4 runs (134 atoms): 201 to 365 s each on 8 vCPUs (AMD EPYC).", "run in the DFT code that needed more memory, 2 runs: 154 to 157 s each on 8 vCPUs (AMD EPYC).", "r²SCAN+rVV10 single point, 2 runs (134 atoms): 95 to 165 s each on 16 vCPUs (AMD EPYC).", "r²SCAN+rVV10 single point (134 atoms): 209 s on 8 vCPUs (AMD EPYC).", "rev-vdW-DF2 and RPBE single points (134 atoms): 55 s on 8 vCPUs (AMD EPYC).", "HSE06 single point (134 atoms): 13 s on one H200.", "ωB97M-V single point (134 atoms): 30 s on one H200."]}